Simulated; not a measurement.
{"formula": "IrTe2", "space_group": "P-3m1", "property": "relaxed structure and formation energy", "method": {"name": "r²SCAN+rVV10", "program": "dft", "known_error": "On layered crystals in our tests, it missed measured formation enthalpies by 0.08 eV per atom and volumes by 1.9% on average. Its competing phases and elements may have used any of our builds. Put on one zero, their energies agreed within 0.13 meV per atom in nine of ten, but about one magnetic run in fifty ended in another state."}, "notes": ["A learned potential took the relaxation's first steps, and DFT finished it. No distortion of lower symmetry was looked for, except any that an order of spins or orbitals brings, so the crystal may be unstable against one.", "The values with spin–orbit coupling rest on a further run, with no atom moved. All the others leave it out.", "The hull is built from a list of measured and predicted phases of these elements, in the same method. Most of those were relaxed by a learned potential and then loosely by DFT, which in a few left the potential's cell as it was.", "In our tests the cohesive energies of 22 transition metals missed by 0.4 eV per atom on average, and a compound carries its elements' errors in proportion.", "The states at the Fermi level are averaged over about 0.1 eV.", "The formation energy is relative to fcc Ir and trigonal Te.", "A real form can lie above another if it is made at high pressure or temperature. DFT can also misrank two forms, as r²SCAN puts rutile above anatase, and hcp Co above bcc."], "values": {"formation_energy_eV_per_atom": -0.304, "energy_above_hull_meV_per_atom": 37, "cohesive_energy_eV_per_atom": 4.51, "band_gap_eV": 0.0, "states_at_fermi_level_per_eV_per_atom": 0.57, "unenhanced_sommerfeld_coefficient_mJ_per_K2_per_mol_of_atoms": 1.33, "density_g_per_cm3": 10.17, "volume_Å3_per_atom": 24.35, "magnetic_order": "none", "formation_energy_with_spin_orbit_eV_per_atom": -0.3, "band_gap_with_spin_orbit_eV": 0.0, "states_at_fermi_level_with_spin_orbit_per_eV_per_atom": 0.54, "dimensions_of_bonding": 2, "is_polar": false, "nearest_neighbours_Å": {"Ir–Te": 2.65}, "neighbours": {"Ir": "6 Te at 2.65 Å [IrTe₆ octahedron, angles 84 to 96°]", "Te": "3 Ir at 2.65 Å"}, "shortest_distances_of_other_pairs_Å": {"Ir–Ir": 3.94}, "lowest_mixture_of_other_formulas": [{"formula": "Ir3Te8", "space_group": "R-3", "share_of_atoms": 0.524, "formation_energy_eV_per_atom": -0.298, "structure_is_from": "the Materials Project"}, {"formula": "Ir2Te3", "space_group": "Pbcn", "share_of_atoms": 0.476, "formation_energy_eV_per_atom": -0.263, "structure_is_by_analogy": true}], "energy_above_that_mixture_meV_per_atom": -23}, "measured": ["Measured at an unlisted temperature: a = 3.930 Å and c = 5.393 Å (Wyckoff, Crystal Structures, volume 1, 1963; COD 9009106). The relaxed volume is 1.2% larger. Only the cell is compared, since that entry's coordinates are uncertain.", "The measured plasma energy is about 4.84 eV, in the basal plane, at 300 K, by optical reflectance, on a single crystal (Fang et al., arXiv:1203.4061, 2012).", "The measured work function is 5.3 eV, on the (001) face, at room temperature, from the secondary-electron edge in photoemission, on a single crystal (Monney et al., arXiv:1801.07979, 2018).", "Measured on IrTe2 (C2/m): Sommerfeld coefficient 0.6 mJ/(K² mol of atoms) (at low temperatures, from the heat capacity, on a polycrystal).", "Measured on IrTe2 (C2/m): band gap 0 eV (a metal, no gap).", "Measured: density 10.3 g/cm³ (X-ray density).", "Measured on Te2Ir (C2): volume 23.77 Å³/atom (100 K, diffraction)."], "structure": {"cell": {"a": 3.942, "c": 5.427}, "sites": [["Ir", "1a", 0, 0, 0], ["Te", "2d", "1/3", "2/3", 0.2519]], "relaxed_in": "r²SCAN+rVV10", "before_relaxation": {"source": "a calculated one from the Materials Project", "space_group": "P-3m1", "cell": {"a": 3.963, "c": 5.506}, "sites": [["Ir", "1a", 0, 0, 0], ["Te", "2d", "1/3", "2/3", 0.2475]]}}, "notes_on_the_results": {"notes": ["Through its 6 Te, Ir shares edges with 6 Ir.", "The strongest bonds, judged by their lengths, form layers, and the shortest contact between those is Te–Te at 3.53 Å.", "The crystal lies 37 meV per atom above another structure of this formula, one from the Materials Project in space group C2/m. That structure has a formation energy of −0.341 eV per atom and 23.9 Å³ per atom, and is listed with 9 atoms in its primitive cell. On its own mesh of k-points, that structure's gap is zero in r²SCAN+rVV10. The Materials Project or the COD lists a sample in that space group.", "The relaxed crystal is itself among the listed phases, one from the Materials Project, and the Materials Project or the COD lists a sample in its space group.", "No lower state came from starting with parallel spins."]}, "run_times": {"relaxation_and_ground_state": ["The learned potential PET-MAD, first guess at the structure, which DFT may not use (3 atoms): 9 s on 4 vCPUs (AMD EPYC).", "r²SCAN+rVV10 single point, 4 runs (3 atoms): from 4 s (525 k-points, light settings) to 7 s (525 k-points, spin-polarised, light settings) on 4 vCPUs (AMD EPYC), summing to 24 s.", "r²SCAN+rVV10 relaxation (3 atoms, 700 k-points, 8 steps): 15 s on 4 vCPUs (AMD EPYC).", "r²SCAN+rVV10 relaxation (3 atoms, 3,468 k-points, 6 steps): 14 s on 16 vCPUs (AMD EPYC).", "r²SCAN+rVV10 single point with band energies (3 atoms, 800 k-points, bands at 377 k-points): 9 s on 4 vCPUs (AMD EPYC).", "r²SCAN+rVV10 single point with density of states (3 atoms, 2,304 k-points): 11 s on 4 vCPUs (AMD EPYC).", "r²SCAN+rVV10+SOC single point with density of states (3 atoms, 2,304 k-points): 14 s on 16 vCPUs (AMD EPYC).", "Together these used 12 vCPU-minutes."]}}